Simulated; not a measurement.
{"formula": "AuAlBr5", "space_group": "C2/c", "property": "Mössbauer parameters", "of": {"nucleus": "197Au"}, "method": {"name": "r²SCAN+rVV10", "program": "dft", "known_error": "Those of linear gold(I) were 11 to 38% too small, and those of square-planar gold(III) up to 1.9 mm/s off, most of all where the measured one is near zero."}, "notes": ["Spin–orbit coupling is left out, which can move the gradients at and beside Au. In our tests it moved some heavy elements' by next to nothing, and Bi's in Bi₂Se₃ by over half.", "Where the asymmetry is near 1, the signs and Vzz's axis say little."], "caution": "The crystal's structure or ground state is in some doubt; see the notes after the results.", "structure": {"cell": {"a": 9.4, "b": 10.607, "c": 9.489, "beta": 113.09}, "sites": [["Au", "4c", 0.25, 0.25, 0], ["Al", "4e", 0, 0.19, 0.25], ["Br", "4e", 0, 0.7135, 0.25], ["Br", "8f", 0.1165, 0.3495, 0.1511], ["Br", "8f", 0.1655, 0.0775, 0.4472]], "relaxed_in": "r²SCAN+rVV10", "starting_structure": "a calculated one from the Alexandria database"}, "values": {"sites": {"Au": {"isomer_shift_mm_per_s": null, "quadrupole_splitting_mm_per_s": 1.43, "Vzz_1e21_V_per_m2": 11.7, "asymmetry": 0.99}}}, "ground_state": {"method": "r²SCAN+rVV10", "program": "dft", "energy_above_hull_meV_per_atom": 60, "magnetic_order": "none"}, "notes_on_the_results": {"notes": ["The parameters are for atoms at rest. Velocities are for the γ ray of 77.3 keV. The splitting has the sign of eQVzz, for the ground level's tabulated quadrupole moment Q of +547 mb (Stone, IAEA, INDC(NDS)-0833, 2021).", "At Au the isomer shift comes out as −1.41 mm/s.", "At Au the asymmetry is so near 1 that the quadrupole splitting and Vzz have no sign.", "By Löwdin's projections in the DFT code, Au's d orbitals hold 9.55 electrons, and dxy + dx²−y² − (dxz + dyz)/2 − dz² is +0.19, with z along the axis of Vzz. These counts move charge from anions to cations, so they compare only between sites with like neighbours, and to about 0.03 electron. A positive imbalance makes Vzz more positive, but uneven p orbitals, which aren't counted, often outweigh it.", "The isomer shift is against a source in Pt, from the density at the nucleus by a straight line that is fitted to the measured shifts of 12 sites. It misses those by nearly a fifth of their range, so the shift isn't given as a value.", "The remaining notes are on the crystal's structure and ground state.", "The ground state's bands, in r²SCAN+rVV10, touch or overlap only slightly, and that functional can close a real gap."]}, "run_times": {"this_property": ["r²SCAN+rVV10 single point with electric field gradients (14 atoms, 432 k-points): 2.5 min on 4 vCPUs (Intel Xeon).", "r²SCAN+rVV10 single point with electric field gradients on a coarser k-mesh as a check (14 atoms, 245 k-points): 53 s on 4 vCPUs (Intel Xeon).", "r²SCAN+rVV10 single point (14 atoms, 245 k-points): 27 s on 16 vCPUs (Intel Xeon).", "Together these used 21 vCPU-minutes."]}}